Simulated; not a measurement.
{"formula": "BiMg30CoO32", "space_group": "P4/mmm", "property": "effective masses", "method": {"name": "r²SCAN+U without spin–orbit coupling or phonons, as the bare bands' conductivity masses, averaged over each edge's carriers at 300 K", "program": "The DFT code and BoltzTraP2 26.3.1"}, "notes": ["A carrier's mass is the harmonic mean over directions.", "The distance to the next band is the least at one k-point, among the states within 0.1 eV of the edge.", "A density-of-states mass is that of one band with both spins which would hold as many carriers.", "Spin–orbit coupling on its heavy atoms can change the masses markedly.", "The moments are held in their order, which a real crystal may have lost at 300 K. Another order, even of nearly the same energy, can halve or double a heavy mass.", "Values are capped at 50 mₑ. A heavier mass is only rough, and the interpolation's noise can make it far too light.", "The calculated cell is nearly 32 copies of a smaller one. That folds the bands, so the next band can be the same one, brought from another wavevector.", "These masses can depend strongly on the U, and with the same U two codes differed by a quarter in one of our tests. Real carriers in such a crystal may hop as small polarons, which are left out.", "The remaining notes are on the crystal's structure and ground state.", "In our tests on oxides, the gap in r²SCAN with a U missed measured ones by 0.5 eV on average, and was about as often too wide as too narrow.", "With spin–orbit coupling a gap in r²SCAN+U is usually too narrow, so it needn't be nearer the real one than the gap without.", "r²SCAN+U can choose the wrong magnetic order, or give one to a crystal that really has none."], "caution": "Some of these results are doubtful; see the notes after them.", "values": {"electron_mass_mₑ": 0.59, "electron_masses_by_direction_mₑ": {"in the ab plane": 0.58, "along c": 0.61}, "electron_density_of_states_mass_mₑ": 0.46, "effective_density_of_conduction_states_at_300_K_per_cm3": 7.8e+18, "distance_to_the_next_conduction_band_of_its_spin_eV": 0.56, "distance_to_the_conduction_bottom_of_the_other_spin_eV": 0.02, "hole_mass_mₑ": "over 50", "hole_masses_by_direction_mₑ": {"in the ab plane": "over 50", "along c": "over 50"}, "hole_density_of_states_mass_mₑ": 25, "effective_density_of_valence_states_at_300_K_per_cm3": 3.2e+21, "distance_to_the_next_valence_band_of_its_spin_eV": 0.0, "distance_to_the_valence_top_of_the_other_spin_eV": 0.81}, "structure": {"cell": {"a": 8.511, "c": 8.506}, "sites": [["Bi", "1a", 0, 0, 0], ["Mg", "1b", 0, 0, 0.5], ["Mg", "1d", 0.5, 0.5, 0.5], ["Mg", "2e", 0, 0.5, 0.5], ["Mg", "2f", 0, 0.5, 0], ["Mg", "4j", 0.2609, 0.2609, 0], ["Mg", "4k", 0.252, 0.252, 0.5], ["Mg", "8s", 0.2585, 0, 0.2566], ["Mg", "8t", 0.2538, 0.5, 0.2484], ["Co", "1c", 0.5, 0.5, 0], ["O", "2g", 0, 0, 0.2673], ["O", "2h", 0.5, 0.5, 0.2629], ["O", "4i", 0, 0.5, 0.2543], ["O", "4l", 0.2659, 0, 0], ["O", "4m", 0.2516, 0, 0.5], ["O", "4n", 0.2394, 0.5, 0], ["O", "4o", 0.2486, 0.5, 0.5], ["O", "8r", 0.2492, 0.2492, 0.2492]], "relaxed_in": "r²SCAN+U (U = 2.3 eV on Co)", "starting_structure": "a calculated one from the Materials Project"}, "ground_state": {"method": "r²SCAN+U", "program": "dft", "energy_above_hull_meV_per_atom": 70, "magnetic_order": "ferromagnetic", "kind_of_order_is_decided_in_this_method": false}, "notes_on_the_results": {"notes": ["Holes: 770 mₑ in the ab plane and 580 along c, with a harmonic mean of 690. Their density-of-states mass, that of one band with both spins which would hold as many carriers as all their valleys do, is 25.4 mₑ. Two bands of one spin meet at the edge, to within 5 meV. The other spin's edge lies about 0.81 eV lower.", "The remaining notes are on the crystal's structure and ground state.", "The magnetic order is undecided, since the lowest states are too close to rank with confidence. The spins lie 8.5 Å or more apart and hardly couple, so they would be paramagnetic at all but the lowest temperatures.", "The ground state's band edges weren't searched for again with spin–orbit coupling, so its gap with that may be too wide."], "on_the_method": {"known_error": "We have no test on magnets or on bands as narrow as its holes', whose masses depend strongly on the functional and the U, and whose real carriers often hop as small polarons."}}, "run_times": {"this_property": ["r²SCAN+U single point with band energies, 5 runs (64 atoms, 108 k-points, spin-polarised): from 31 s (bands at 18 k-points) to 13 min (bands at 320 k-points) on 16 vCPUs, summing to 30 min.", "BoltzTraP2, band interpolation and Boltzmann transport (64 atoms, 5 bands, 98 irreducible k-points): 2 s on 4 vCPUs (Intel Xeon).", "Together these used 8.0 vCPU-hours."]}}